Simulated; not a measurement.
{"formula": "CsKPbO3", "space_group": "C2/c", "property": "relaxed structure and formation energy", "method": {"name": "r²SCAN", "program": "dft", "known_error": "On oxides and halides in our tests, it missed measured formation enthalpies by 0.07 eV per atom and volumes by 1% on average. Its competing phases and elements may have used any of our builds. Put on one zero, their energies agreed within 0.13 meV per atom in nine of ten, but about one magnetic run in fifty ended in another state."}, "notes": ["A learned potential took the relaxation's first steps, and DFT finished it. No distortion of lower symmetry was looked for, except any that an order of spins or orbitals brings, so the crystal may be unstable against one.", "The values with spin–orbit coupling rest on a further run, with no atom moved. All the others leave it out. In our tests on four compounds of Pb, formation energies lay 0.12 eV per atom below measured enthalpies on average without the coupling, and 0.03 below with it.", "The hull is built from a list of measured and predicted phases of these elements, in the same method. Most of those were relaxed by a learned potential and then loosely by DFT, which in a few left the potential's cell as it was.", "Without spin–orbit coupling, which lowers free atoms of Tl, Pb, Bi and Po, the cohesive energy is too high.", "A label such as O1 counts that element's sites, in the structure's order.", "The formation energy is relative to bcc Cs, bcc K, fcc Pb and O₂ molecules.", "The gap in r²SCAN is typically 20 to 30% too narrow, by our tests."], "caution": "Some of these results are doubtful; see the notes after them.", "structure": {"cell": {"a": 6.503, "b": 12.722, "c": 6.103, "beta": 100.03}, "sites": [["Cs", "4e", 0, 0.243, 0.25], ["K", "4e", 0, 0.9165, 0.25], ["Pb", "4e", 0, 0.5544, 0.25], ["O", "4e", 0, 0.7145, 0.25], ["O", "8f", 0.2074, 0.4661, 0.4921]], "relaxed_in": "r²SCAN", "before_relaxation": {"source": "a guess, made by putting other elements into another crystal's structure, and relaxing or resizing it with learned potentials", "space_group": "C2/c", "cell": {"a": 6.511, "b": 12.738, "c": 6.101, "beta": 100.08}, "sites": [["Cs", "4e", 0, 0.2432, 0.25], ["K", "4e", 0, 0.917, 0.25], ["Pb", "4e", 0, 0.5546, 0.25], ["O", "4e", 0, 0.7146, 0.25], ["O", "8f", 0.207, 0.4655, 0.4918]]}}, "values": {"formation_energy_eV_per_atom": -1.382, "energy_above_hull_meV_per_atom": 0, "cohesive_energy_eV_per_atom": 3.53, "band_gap_eV": 1.82, "gap_is_direct": true, "least_direct_gap_eV": 1.82, "density_g_per_cm3": 5.71, "volume_Å3_per_atom": 20.72, "magnetic_order": "none", "formation_energy_with_spin_orbit_eV_per_atom": -1.347, "band_gap_with_spin_orbit_eV": 1.83, "least_direct_gap_with_spin_orbit_eV": 1.83, "dimensions_of_bonding": 3, "is_polar": false, "nearest_neighbours_Å": {"Pb–O": 2.04, "K–O": 2.57, "Cs–O": 3.1}, "neighbours": {"Cs": "8 O at 3.10 to 3.48 Å [distorted CsO₈ cube]", "K": "5 O (1 at 2.57, 2 at 2.68 and 2 at 2.70 Å)", "Pb": "5 O (1 at 2.04, 2 at 2.14 and 2 at 2.26 Å) [PbO₅ trigonal bipyramid]", "O1": "1 Pb at 2.04 Å, 1 K at 2.57 Å and 4 Cs (2 at 3.10 and 2 at 3.27 Å)", "O2": "2 Pb at 2.14 and 2.26 Å (99° apart), 2 K at 2.68 and 2.70 Å and 2 Cs at 3.37 and 3.48 Å"}, "shortest_distances_of_other_pairs_Å": {"Pb–Pb": 3.35, "Cs–K": 3.66, "K–Pb": 3.69, "K–K": 3.72, "Cs–Pb": 3.96}, "lowest_mixture_of_other_formulas": [{"formula": "Cs2PbO3", "space_group": "Cmcm", "share_of_atoms": 0.5, "formation_energy_eV_per_atom": -1.354, "structure_is_from": "the Materials Project"}, {"formula": "K2PbO3", "space_group": "P6_3/mcm", "share_of_atoms": 0.5, "formation_energy_eV_per_atom": -1.402, "structure_is_from": "the Materials Project"}], "energy_above_that_mixture_meV_per_atom": -4}, "notes_on_the_results": {"notes": ["Through its 5 O, Pb shares edges with 2 Pb. That count leaves out Cs and K.", "Learned potentials relaxed some other structures of this formula and put them higher, and DFT didn't calculate them, so one may still be lower. The nearest is in space group Cmcm, and is estimated to lie about 15 meV per atom higher.", "The relaxed crystal is itself among the listed phases, one built by analogy with a form of CsKSnO₃.", "No moments survive from a start with parallel spins.", "The band gap is direct, at Γ. The valence bands are as high at a point near k = (0, 0.47, 0), to within 0.01 eV. Here k is in the reciprocal axes of the conventional cell."]}, "run_times": {"relaxation_and_ground_state": ["The learned potential PET-MAD, first guess at the structure, which DFT may not use (12 atoms): 10 s on 4 vCPUs (AMD EPYC).", "r²SCAN single point, 3 runs (12 atoms): from 14 s (24 k-points) to 29 s (160 k-points) on 4 vCPUs (Intel Xeon), summing to 70 s.", "r²SCAN relaxation (12 atoms, 36 k-points, 6 steps): 21 s on 4 vCPUs (Intel Xeon).", "r²SCAN single point with band energies (12 atoms, 36 k-points, bands at 97 k-points): 12 s on 16 vCPUs (Intel Xeon).", "r²SCAN single point with band energies (12 atoms, 36 k-points, bands at 33 k-points): 19 s on 4 vCPUs (Intel Xeon).", "r²SCAN+SOC single point with band energies (12 atoms, 24 k-points, bands at 11 k-points): 4 s on 16 vCPUs (AMD EPYC).", "Together these used 12 vCPU-minutes."]}}